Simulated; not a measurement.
{"title": "The residual resistivity of Ir (fcc) with H between the sites, 5.8 for each 100 of all its sites", "composition, at.%": {"Ir": 94.5, "H": 5.5}, "the perfect crystal": "Ir (fcc), Fm-3m (225)", "series": ["The residual resistivity of Ir (fcc) with H between the sites", "The residual resistivity of Ir (fcc) with defects, about 6 for each 100 of all the crystal's sites", "The residual resistivity of conductors with H between the sites, about 6 for each 100 of all the crystal's sites"], "method": "The Kubo–Greenwood formula, summed by our own script on the levels and velocities of plane-wave PAW DFT in VASP 6.6.1, in r²SCAN, PBEsol and LDA, all on structures that PBEsol relaxed at 400 eV on 2×2×2 k-points. Each method has one self-consistent run on each cell, on 8 other inequivalent k-points, at 400 eV, with a Gaussian smearing of 0.1 eV and the PBE PAW datasets H and Ir. The runs have no spin, and no moments were tried. A periodic cell conducts perfectly by itself, so each one's conductivity, as a mean over directions, was summed with an added scattering rate η of 0.1 to 0.5 eV (a Lorentzian's half width), and fitted to 1/(ρ + aη) + cη. The result is the cells' mean ρ, and the extrapolation is our own. The atoms are at rest, so it leaves out phonons, as well as grain boundaries, surfaces, spin–orbit coupling and localisation beyond the cell.", "structures found by": "Three supercells of different shapes each had 208 Ir sites. In each, 12 H atoms were put at random, but at least 2.1 Å apart, on images of one place. That place is the lowest that the learned potential PET-MAD found for a lone one, by relaxing it from 3 holes and points between neighbours. Each cell was shaken and relaxed on PET-MAD, and PBEsol then relaxed its atoms and its cell. The disorder is frozen in, and wasn't annealed. We didn't calculate whether the crystal would hold so much, or would hold it in this form, so a real film may instead have other defects, clusters or a second phase.", "our tests": "We compared about 680 of our results with about 3 defects for each 100 sites, in PBEsol, with the dilute limit by another method and program, which they needn't match exactly. In hosts with ample carriers, about 530 defects with no spin gave a median of 0.99 times that limit, with four fifths between 0.78 and 1.22 times, and all between 0.3 and 2.5. Another 70 weak scatterers, whose limit is under 5 µΩ·cm, gave 0.8 to 2.3 times, and 34 that were run with spin 0.2 to 1.9. In semimetals and other hosts with few carriers, 46 gave 0.1 to 3.3 times. That leaves out the cases that we call unresolved and ten whose guests lay in another place, and no larger amount was compared. The functionals share these errors, so their spread is no bound on them.", "lab check": "This method narrowly passed its lab check on crystals. r²SCAN (or PBEsol, for three with moments) was off by a factor of 1.32 on average, where our limit for passing is 1.35, against the measured residual resistivities of 21 crystals with 2 to 26% of vacancies or solutes. It gave 0.6 to 1.3 times the measured value, but 3.5 times for one nitride whose perfect crystal is unstable. It put in the right order all ten pairs that differ only in amount, and whose measured values differ by over 20%. None had interstitials or exchanged atoms, and none was of NiAl, TiN, Ru, Mo, Rh or Ir.", "doubts": ["Spin–orbit coupling, which these values lack, raised the resistivity of a lone defect of their sort by 22% in our other runs.", "Some of these results are doubtful; see the notes after them."], "results": {"r²SCAN": {"the residual resistivity, in µΩ·cm": 1.3, "the same from each cell alone, µΩ·cm": [1.3, 1.4, 1.2], "the same from η of 0.2 to 0.6 eV, µΩ·cm": 1.6, "the same for the perfect crystal, which should give zero, µΩ·cm": 0.1, "states at the Fermi level, per eV and atom": 0.82, "the perfect crystal's states there": 0.81}, "PBEsol": {"the residual resistivity, in µΩ·cm": 1.3, "the same from each cell alone, µΩ·cm": [1.3, 1.4, 1.3], "the same from η of 0.2 to 0.6 eV, µΩ·cm": 1.6, "the same for the perfect crystal, which should give zero, µΩ·cm": 0.1, "states at the Fermi level, per eV and atom": 0.84, "the perfect crystal's states there": 0.84}, "LDA": {"the residual resistivity, in µΩ·cm": 1.3, "the same from each cell alone, µΩ·cm": [1.3, 1.4, 1.3], "the same from η of 0.2 to 0.6 eV, µΩ·cm": 1.6, "the same for the perfect crystal, which should give zero, µΩ·cm": 0.1, "states at the Fermi level, per eV and atom": 0.84, "the perfect crystal's states there": 0.84}}, "the methods' range, as % of their mean": 0, "the resistivity over the number of defects for each 100 of all the sites, µΩ·cm": {"r²SCAN": 0.23, "PBEsol": 0.23, "LDA": 0.23}, "each element's rough share of the states at the Fermi level within the atoms' spheres, in r²SCAN, %": {"Ir": 100, "H": 0}, "the relaxed cells, in PBEsol": {"density, g/cm³": 22.4, "the perfect crystal's density, g/cm³": 22.6, "swelling over the perfect crystal with as many sites, % by volume (unsure by 0.5 points or more)": 1.1, "a guest's mean number of host atoms within 1.25 times its distance from the second nearest": {"Ir": 6.0}, "the largest principal strain of any cell against the perfect crystal, at equal volumes, % (unsure by up to 2 points)": 0.1, "rms move of the atoms from their sites, Å": 0.03, "shortest and typical distance from an atom of the first element to the nearest of the second, Å": {"H–H": [2.66, 3.46], "H–Ir": [1.89, 1.94], "Ir–Ir": [2.64, 2.69]}}, "the first cell": {"vectors, Å": [[3.855, -9.619, 9.617], [3.849, -7.706, -11.548], [13.466, 5.767, 0.006]], "atoms, Å": [["H", 11.54, -5.78, -0.03], ["H", 11.52, 0.01, 1.9], ["H", 7.68, -1.97, 3.87], ["H", 17.3, -5.79, -5.76], ["H", 11.54, -11.56, 1.91], ["H", 11.53, -3.89, -1.93], ["H", 5.79, -3.87, 3.87], ["H", 3.81, -7.71, 1.92], ["H", 9.59, -7.77, 3.84], ["H", 3.8, -1.91, -0.02], ["H", 11.52, -3.85, -9.66], ["H", 15.4, -1.95, 3.85], ["Ir", 17.32, -3.85, -9.62], ["Ir", 17.32, -5.77, -7.73], ["Ir", 17.32, -7.75, -5.76], ["Ir", 15.4, -11.55, -3.84], ["Ir", 17.32, -9.64, -3.84], ["Ir", 19.25, -7.71, -3.83], ["Ir", 15.4, -13.47, -1.97], ["Ir", 17.33, -11.55, -1.93], ["Ir", 19.25, -9.63, -1.92], ["Ir", 11.55, -5.82, -9.62], ["Ir", 13.51, -3.85, -9.62], ["Ir", 15.39, -1.93, -9.62], ["Ir", 9.58, -9.58, -7.69], ["Ir", 11.55, -7.66, -7.69], ["Ir", 13.47, -5.78, -7.69], ["Ir", 15.39, -3.85, -7.7], ["Ir", 9.62, -11.56, -5.72], ["Ir", 11.55, -9.62, -5.72], ["Ir", 13.48, -7.7, -5.76], ["Ir", 15.35, -5.77, -5.77], ["Ir", 17.32, -3.81, -5.77], ["Ir", 9.62, -13.48, -3.84], ["Ir", 11.55, -11.56, -3.85], ["Ir", 13.48, -9.63, -3.85], ["Ir", 15.39, -7.71, -3.84], ["Ir", 17.32, -5.78, -3.8], ["Ir", 9.62, -15.4, -1.93], ["Ir", 11.55, -13.48, -1.93], ["Ir", 13.47, -11.55, -1.93], ["Ir", 15.4, -9.63, -1.93], ["Ir", 17.32, -7.71, -1.92], ["Ir", 15.41, -11.5, 0.0], ["Ir", 17.33, -9.63, 0.0], ["Ir", 19.24, -7.71, 0.0], ["Ir", 5.76, -7.69, -9.62], ["Ir", 7.69, -5.78, -9.62], ["Ir", 9.58, -3.86, -9.63], ["Ir", 5.78, -9.61, -7.7], ["Ir", 7.69, -7.69, -7.69], ["Ir", 9.62, -5.78, -7.69], ["Ir", 11.55, -3.85, -7.65], ["Ir", 13.48, -1.92, -7.69], ["Ir", 15.39, -0.01, -7.69], ["Ir", 5.82, -11.55, -5.76], ["Ir", 7.69, -9.61, -5.76], ["Ir", 9.62, -7.7, -5.76], ["Ir", 11.55, -5.78, -5.77], ["Ir", 13.48, -3.85, -5.77], ["Ir", 15.39, -1.93, -5.77], ["Ir", 7.7, -11.55, -3.84], ["Ir", 9.62, -9.63, -3.85], ["Ir", 11.55, -7.71, -3.85], ["Ir", 13.48, -5.79, -3.85], ["Ir", 15.39, -3.85, -3.85], ["Ir", 7.7, -13.48, -1.92], ["Ir", 9.62, -11.55, -1.93], ["Ir", 11.55, -9.63, -1.93], ["Ir", 13.48, -7.71, -1.93], ["Ir", 15.4, -5.79, -1.93], ["Ir", 17.32, -3.86, -1.92], ["Ir", 7.7, -15.4, 0.0], ["Ir", 9.62, -13.48, -0.01], ["Ir", 11.55, -11.55, -0.05], ["Ir", 13.48, -9.62, -0.01], ["Ir", 15.4, -7.71, 0.0], ["Ir", 17.32, -5.79, 0.0], ["Ir", 13.52, -11.54, 1.93], ["Ir", 15.41, -9.62, 1.92], ["Ir", 17.32, -7.71, 1.93], ["Ir", 3.85, -7.7, -7.7], ["Ir", 5.77, -5.78, -7.7], ["Ir", 7.69, -3.9, -7.69], ["Ir", 5.77, -7.7, -5.77], ["Ir", 7.69, -5.78, -5.77], ["Ir", 9.62, -3.86, -5.77], ["Ir", 11.55, -1.92, -5.77], ["Ir", 13.47, -0.01, -5.77], ["Ir", 5.78, -9.62, -3.84], ["Ir", 7.7, -7.7, -3.85], ["Ir", 9.61, -5.79, -3.86], ["Ir", 11.55, -3.85, -3.89], ["Ir", 13.48, -1.92, -3.86], ["Ir", 15.39, -0.01, -3.85], ["Ir", 5.78, -11.55, -1.92], ["Ir", 7.7, -9.63, -1.93], ["Ir", 9.61, -7.71, -1.93], ["Ir", 11.55, -5.83, -1.97], ["Ir", 13.52, -3.85, -1.93], ["Ir", 15.4, -1.93, -1.93], ["Ir", 7.7, -11.55, -0.01], ["Ir", 9.61, -9.63, -0.01], ["Ir", 11.55, -7.75, 0.0], ["Ir", 13.52, -5.79, 0.0], ["Ir", 15.39, -3.86, -0.01], ["Ir", 7.7, -13.48, 1.92], ["Ir", 9.58, -11.56, 1.92], ["Ir", 11.56, -9.59, 1.92], ["Ir", 13.49, -7.71, 1.93], ["Ir", 15.4, -5.79, 1.93], ["Ir", 17.33, -3.91, 1.92], ["Ir", 13.48, -9.62, 3.85], ["Ir", 15.4, -7.7, 3.85], ["Ir", 17.33, -5.79, 3.85], ["Ir", 3.85, -5.78, -5.78], ["Ir", 5.77, -3.87, -5.77], ["Ir", 7.7, -1.94, -5.73], ["Ir", 3.85, -7.7, -3.85], ["Ir", 5.77, -5.78, -3.85], ["Ir", 7.7, -3.86, -3.85], ["Ir", 9.62, -1.92, -3.86], ["Ir", 11.55, 0.0, -3.85], ["Ir", 13.47, 1.92, -3.85], ["Ir", 5.78, -7.7, -1.93], ["Ir", 7.69, -5.78, -1.93], ["Ir", 9.57, -3.85, -1.94], ["Ir", 11.54, -1.89, -1.93], ["Ir", 13.47, 0.0, -1.93], ["Ir", 5.78, -9.63, -0.01], ["Ir", 7.69, -7.71, -0.01], ["Ir", 9.57, -5.78, 0.0], ["Ir", 11.55, -3.81, 0.04], ["Ir", 13.48, -1.93, -0.01], ["Ir", 15.39, 0.0, -0.01], ["Ir", 5.78, -11.56, 1.92], ["Ir", 7.69, -9.64, 1.91], ["Ir", 9.62, -7.71, 1.88], ["Ir", 11.56, -5.78, 1.96], ["Ir", 13.48, -3.86, 1.93], ["Ir", 15.35, -1.94, 1.88], ["Ir", 7.7, -11.56, 3.84], ["Ir", 9.62, -9.68, 3.85], ["Ir", 11.6, -7.7, 3.86], ["Ir", 13.48, -5.78, 3.85], ["Ir", 15.4, -3.91, 3.86], ["Ir", 13.48, -7.7, 5.77], ["Ir", 15.4, -5.78, 5.78], ["Ir", 17.33, -3.87, 5.79], ["Ir", 15.39, 1.91, -5.77], ["Ir", 3.85, -3.86, -3.85], ["Ir", 5.77, -1.93, -3.85], ["Ir", 7.7, -0.01, -3.84], ["Ir", 3.85, -5.77, -1.94], ["Ir", 5.78, -3.86, -1.94], ["Ir", 7.69, -1.93, -1.93], ["Ir", 9.62, 0.0, -1.93], ["Ir", 11.54, 1.93, -1.93], ["Ir", 13.47, 3.84, -1.92], ["Ir", 3.86, -7.7, -0.05], ["Ir", 5.78, -5.78, -0.01], ["Ir", 7.7, -3.85, -0.01], ["Ir", 9.61, -1.92, 0.0], ["Ir", 11.55, 0.0, -0.05], ["Ir", 13.47, 1.93, -0.01], ["Ir", 5.82, -7.71, 1.91], ["Ir", 7.7, -5.78, 1.91], ["Ir", 9.62, -3.85, 1.92], ["Ir", 11.55, -1.96, 1.93], ["Ir", 13.51, 0.01, 1.92], ["Ir", 5.78, -9.64, 3.85], ["Ir", 7.66, -7.71, 3.85], ["Ir", 9.63, -5.75, 3.86], ["Ir", 11.55, -3.86, 3.86], ["Ir", 13.43, -1.94, 3.86], ["Ir", 15.39, 0.04, 3.86], ["Ir", 5.78, -11.55, 5.76], ["Ir", 7.7, -9.63, 5.77], ["Ir", 9.63, -7.7, 5.82], ["Ir", 11.56, -5.77, 5.78], ["Ir", 13.47, -3.86, 5.79], ["Ir", 15.4, -1.93, 5.83], ["Ir", 11.55, -7.7, 7.7], ["Ir", 13.48, -5.77, 7.7], ["Ir", 15.4, -3.85, 7.7], ["Ir", 1.92, -3.85, -1.94], ["Ir", 3.85, -1.93, -1.97], ["Ir", 5.78, 0.0, -1.93], ["Ir", 3.85, -3.89, -0.01], ["Ir", 5.81, -1.92, -0.01], ["Ir", 7.7, 0.01, -0.01], ["Ir", 9.62, 1.93, -0.01], ["Ir", 11.54, 3.85, 0.0], ["Ir", 3.85, -5.73, 1.91], ["Ir", 5.77, -3.86, 1.88], ["Ir", 7.7, -1.92, 1.88], ["Ir", 9.58, 0.01, 1.92], ["Ir", 11.55, 1.97, 1.93], ["Ir", 3.9, -7.7, 3.89], ["Ir", 5.78, -5.81, 3.85], ["Ir", 7.74, -3.9, 3.85], ["Ir", 9.66, -1.93, 3.86], ["Ir", 11.54, 0.0, 3.89], ["Ir", 5.78, -7.7, 5.79], ["Ir", 7.7, -5.78, 5.79], ["Ir", 9.63, -3.86, 5.79], ["Ir", 11.55, -1.93, 5.79], ["Ir", 5.77, -9.62, 7.69], ["Ir", 7.7, -7.7, 7.69], ["Ir", 9.63, -5.77, 7.7], ["Ir", 1.88, -1.92, 0.0], ["Ir", 3.84, 0.05, 0.0], ["Ir", 5.77, 1.92, 0.0], ["Ir", 1.92, -3.84, 1.92], ["Ir", 3.84, -1.91, 1.96], ["Ir", 5.77, 0.02, 1.92], ["Ir", 3.81, -3.84, 3.85], ["Ir", 3.85, -5.77, 5.79], ["Ir", 3.86, -7.7, 7.7], ["Ir", 7.71, -17.32, -1.93]]}, "notes_on_the_results": {"doubts": ["In r²SCAN, PBEsol and LDA a higher range of η moves the value by over 20%."]}, "run_times": ["relaxations with the learned potential PET-MAD, and not DFT, 5 runs (59 to 220 atoms): 31 to 50 s each on 4 vCPUs (AMD EPYC).", "PBEsol relaxation, in VASP, 4 runs (208 to 220 atoms): 1,807 to 4,955 s each on 32 vCPUs (AMD EPYC).", "r²SCAN single point with optical matrix elements, in VASP, 6 runs (208 to 220 atoms): 3,081 to 9,998 s each on 32 vCPUs (AMD EPYC, Intel Xeon).", "PBEsol single point with optical matrix elements, in VASP, 6 runs (208 to 220 atoms): 2,177 to 4,092 s each on 32 vCPUs (AMD EPYC, Intel Xeon).", "LDA single point with optical matrix elements, in VASP, 6 runs (208 to 220 atoms): 1,721 to 4,809 s each on 32 vCPUs (AMD EPYC, Intel Xeon)."]}